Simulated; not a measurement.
{"formula": "CuTe2I", "space_group": "P2_1/c", "property": "Bader charges", "method": {"name": "r²SCAN+rVV10, with Bader's analysis of the density", "program": "our DFT code", "known_error": "In our tests on over 100 crystals, our DFT code's and VASP's mean charges of an element differed by 0.01 e in the median, and by about 0.3 e at most, in perchlorates, where our DFT code's match a calculation with all the electrons."}, "notes": ["Sites are numbered by element in the order of the structure's list, and are given only where an element's atoms differ by 0.05 e or more.", "A Bader charge is not an oxidation state: in a salt it's usually smaller, and in an alloy it also counts how the atoms share the space.", "Our own script averages the atoms' charges, and gives any maximum of the density on a bond between two like atoms of a non-metal or metalloid to those atoms.", "The values leave out spin–orbit coupling.", "The remaining notes are on the crystal's structure and ground state.", "r²SCAN+rVV10 puts Cu's and Ag's filled d levels too high, so such a compound's gap is typically 0.6 to 1.1 eV too narrow, and can close."], "caution": "The crystal's structure or ground state is in some doubt; see the notes after the results.", "structure": {"cell": {"a": 8.658, "b": 5.013, "c": 12.852, "beta": 115.95}, "sites": [["Cu", "4e", 0.1909, 0.1422, 0.2507], ["Te", "4e", 0.2819, 0.0076, 0.646], ["Te", "4e", 0.42, 0.7063, 0.854], ["I", "4e", 0.0936, 0.1054, 0.8896]], "relaxed_in": "r²SCAN+rVV10", "starting_structure": "a measured one from the Crystallography Open Database"}, "values": {"mean_charges_e": {"Cu": 0.29, "Te": 0.07, "I": -0.43}, "charges_of_unlike_sites_e": {"Te1": 0.11, "Te2": 0.02}, "mean_basin_volumes_Å3": {"Cu": 16.0, "Te": 34.7, "I": 39.9}}, "ground_state": {"method": "r²SCAN+rVV10", "program": "our DFT code", "energy_above_hull_meV_per_atom": 0, "magnetic_order": "none"}, "notes_on_the_results": {"notes": ["The remaining notes are on the crystal's structure and ground state.", "Learned potentials relaxed some other structures of this formula and put them higher, and DFT didn't calculate them, so one may still be lower."]}, "run_times": {"this_property": ["Our DFT code, r²SCAN+rVV10 single point with Bader charges (16 atoms, 80 k-points): 23 s on 16 vCPUs (AMD EPYC)."]}}